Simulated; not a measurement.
{"material": "amorphous SiO₂/largely crystalline HfO₂ with an oxide layer of 50% Ga and 50% Sn", "family": "dipole layers between amorphous silica and largely crystalline hafnia", "design": {"dopant": "Sn", "codopant": "Ga", "share": 50}, "added_cations_1e14_per_cm2": {"Ga": 3.63, "Sn": 3.63}, "method": "Learned potentials made this structure. NEP89 quenched the two films, and PET-MAD relaxed them, and then, with every mass set to 25 u, melted the middle of the stack at 5000 K, held it at 3200 K for 4.5 ps, cooled it to 1400 K in 9 ps and then to 100 K, and relaxed it. r²SCAN at 500 eV (PAW, Γ point, dipole correction) then relaxed it for up to 12 steps, towards 0.12 eV/Å. Atoms tagged 0 stayed where the potentials put them, and those tagged 2 moved as one body. The undoped stacks' and crystalline oxides' values were calculated beforehand in the DFT code, with the same PAW files. A threshold shift is the vacuum step of a blank, which is the same stack with a layer of HfO₂, less this stack's.", "check_against_measurements": "This method missed its check: for six elements, differences between mean shifts were 0.32 V off, where 0.25 was allowed and predicting no change gives 0.44. That supports a large change's direction, and not its size. The other quantities are unchecked. No measured shift was compared for Ga. No measured shift was compared for Sn.", "limits": "There is no silicon channel, gate metal or fixed charge, and the layer was put at the interface by hand. The potentials have no explicit long-range electrostatics. PET-MAD's energies favour large dipoles more than r²SCAN's do, so it probably exaggerates differences between layers. The slab's free faces can set its gap. The melt's height is fixed by an assumed volume for each oxide, which the added thickness mostly repeats.", "note": "This is one small glass. Its step scatters from glass to glass by 0.6 to 1.2 V, depending on the layer, so only the mean of many is a prediction. A state's shares are as the DFT code divides it among the atoms, and another division would give other shares.", "zero_of_the_shifts": "The blank only adds HfO₂ to HfO₂, which should shift nothing, yet its vacuum step lies 0.26 ± 0.05 V from that of the stack with no layer, for an unknown cause. So the zero of these shifts is unsure by about that much, and those from the blank were mostly more negative than the measured ones.", "threshold_shift_of_all_cells_V": {"mean": 0.035, "standard_error": 0.071, "cells": 122, "mean_from_the_stack_with_no_layer": 0.296}, "r2SCAN": {"vacuum_step_hafnia_less_silica_eV": -1.889, "slab_gap_eV": 3.542, "highest_filled_state_shares": {"O": 0.94, "Si": 0.0, "Hf": 0.06, "Ga": 0.0, "Sn": 0.0}, "lowest_empty_state_shares": {"O": 0.56, "Si": 0.05, "Hf": 0.04, "Ga": 0.01, "Sn": 0.34}, "threshold_shift_V": 0.389, "largest_force_left_eV_per_angstrom": 0.059, "dopants": {"Ga": {"effective_coordination_number": 3.77, "oxygen_bond_angstrom": 1.836, "share_of_its_oxygens_on_Si": 0.53, "share_of_its_oxygens_on_Hf": 0.6}, "Sn": {"effective_coordination_number": 4.83, "oxygen_bond_angstrom": 2.03, "share_of_its_oxygens_on_Si": 0.56, "share_of_its_oxygens_on_Hf": 0.44}}, "Si_O_Si_bridges": 38, "oxygens_on_one_Si": 20, "O_O_bonds": 0}, "structure_from_the_learned_potentials": {"cell_angstrom": [10.5, 10.5, 29.0], "elements": "O Si O O O O Si O O O Si O O O Si O O Si O Si O Si O O O Si O Si Si O Si Si O O O O Si O O O O O Si O O O O O Si Si Si Si O O O O O O O O Si O O Si Si Si O O Si O Si O O Hf O Hf Hf Hf Hf O Hf O Hf Hf O O Hf O Hf O Hf O Hf O O Hf O O O Hf O Hf O O O O O O O O O O Hf O O O O O O O O O O O Hf Hf Hf O Hf O O Hf O O O O Hf O Hf O Hf O O O Ga O O Sn O Ga O O Sn O O O O O O Sn O Sn Ga O Ga O", "tags": "0101000010011010010001010111010000100011110111101101010110111110100100111122112212211212121122221111122122211221212221111222122111121211122221211111111111111111111111", "positions_angstrom": [[2.121, 7.28, 5.29], [6.932, 2.066, 12.568], [10.264, 1.556, 8.025], [2.385, 1.782, 12.19], [2.691, 8.242, 7.779], [8.355, 8.876, 6.844], [4.831, 10.38, 6.173], [0.05, 10.174, 6.064], [6.547, 0.813, 9.682], [6.27, 8.581, 8.412], [0.687, 0.964, 6.801], [1.836, 4.62, 11.847], [1.422, 2.133, 9.852], [10.127, 7.461, 5.661], [1.853, 8.363, 11.233], [0.096, 8.623, 8.076], [5.405, 4.219, 6.44], [5.791, 5.382, 10.196], [1.073, 3.748, 7.629], [0.381, 2.865, 8.784], [3.674, 9.359, 5.595], [9.072, 10.458, 11.93], [3.021, 3.514, 5.766], [7.844, 3.134, 11.804], [0.8, 4.905, 5.306], [4.513, 8.798, 14.599], [7.367, 4.953, 10.12], [2.859, 2.779, 16.626], [0.868, 6.426, 5.873], [5.94, 3.95, 18.006], [1.425, 3.586, 6.054], [3.498, 0.993, 8.396], [4.831, 1.484, 5.699], [4.603, 10.494, 7.766], [9.667, 3.582, 9.65], [6.742, 6.724, 6.682], [9.913, 8.779, 6.614], [4.023, 2.496, 7.998], [3.806, 0.816, 10.002], [1.328, 7.465, 9.972], [7.701, 0.652, 12.51], [6.835, 1.553, 16.777], [6.857, 8.356, 6.926], [5.722, 6.84, 10.964], [3.447, 8.166, 11.168], [5.418, 1.745, 11.899], [4.816, 4.294, 10.905], [1.055, 6.288, 7.492], [4.951, 8.076, 11.66], [8.644, 4.201, 10.81], [1.317, 7.613, 8.382], [3.394, 4.879, 14.903], [0.813, 2.128, 5.651], [1.245, 7.649, 12.552], [2.126, 0.716, 7.544], [6.678, 2.29, 14.189], [1.806, 1.635, 16.981], [6.137, 9.443, 5.93], [0.317, 9.417, 15.571], [8.65, 9.502, 10.691], [5.295, 0.639, 10.662], [10.202, 1.092, 11.561], [5.066, 8.009, 13.254], [5.452, 5.758, 7.053], [9.655, 10.24, 14.81], [3.242, 7.932, 6.261], [4.287, 6.706, 6.446], [9.474, 5.201, 11.746], [4.372, 2.923, 6.455], [5.309, 5.519, 8.659], [1.299, 1.103, 11.168], [1.56, 9.972, 11.026], [6.641, 9.246, 17.793], [9.365, 5.92, 15.873], [2.642, 3.361, 21.689], [4.393, 4.775, 22.175], [6.057, 3.373, 16.054], [9.751, 3.031, 19.382], [4.392, 10.023, 22.189], [6.147, 5.887, 21.895], [6.079, 8.453, 19.635], [9.641, 3.358, 21.693], [0.892, 4.773, 22.175], [4.482, 5.56, 18.284], [4.569, 5.071, 16.076], [2.642, 0.635, 21.893], [9.623, 8.318, 19.649], [4.391, 8.649, 23.66], [0.915, 0.192, 18.156], [7.889, 3.4, 23.648], [2.766, 8.302, 19.548], [6.321, 6.579, 18.03], [9.643, 2.107, 23.277], [2.642, 8.609, 21.705], [4.389, 3.403, 23.646], [0.894, 10.021, 22.189], [9.363, 6.511, 18.113], [7.837, 7.325, 20.076], [4.35, 2.33, 16.282], [0.924, 5.778, 18.286], [2.864, 3.856, 17.958], [7.894, 4.773, 22.178], [0.892, 6.207, 23.706], [7.861, 9.847, 20.005], [4.393, 0.964, 23.705], [6.14, 3.363, 21.691], [6.14, 8.611, 21.705], [0.862, 4.413, 19.971], [7.995, 4.404, 19.928], [0.893, 0.963, 23.707], [0.895, 3.402, 23.646], [9.648, 9.586, 18.078], [2.643, 7.354, 23.284], [7.827, 1.912, 19.423], [7.898, 6.207, 23.709], [9.642, 0.63, 21.897], [6.145, 0.636, 21.895], [2.759, 6.557, 18.161], [10.208, 4.368, 14.66], [9.62, 1.632, 17.66], [0.821, 9.748, 20.066], [9.644, 5.885, 21.891], [9.641, 8.607, 21.704], [4.393, 6.208, 23.704], [6.065, 2.887, 19.675], [7.891, 10.021, 22.191], [6.143, 2.111, 23.276], [8.056, 4.091, 16.107], [2.716, 2.874, 19.727], [4.388, 1.855, 19.597], [2.478, 6.092, 14.36], [2.644, 2.112, 23.274], [4.421, 9.598, 20.089], [2.641, 5.888, 21.89], [9.946, 1.354, 14.757], [4.912, 7.926, 15.896], [7.982, 0.309, 18.082], [7.893, 0.962, 23.71], [9.644, 7.354, 23.284], [0.893, 8.649, 23.66], [6.144, 7.356, 23.286], [4.381, 4.448, 20.037], [7.888, 8.647, 23.662], [4.533, 7.133, 19.677], [7.82, 5.902, 18.915], [0.853, 7.232, 19.694], [8.207, 10.121, 15.615], [9.759, 2.882, 15.958], [2.302, 3.776, 15.474], [6.562, 7.829, 16.558], [2.917, 8.996, 14.562], [10.152, 6.822, 14.201], [0.504, 5.514, 12.943], [2.398, 9.44, 18.01], [4.247, 4.103, 13.742], [0.732, 6.656, 16.458], [0.956, 1.836, 19.546], [5.248, 10.24, 14.598], [7.862, 7.083, 15.647], [1.356, 7.841, 14.79], [9.584, 9.685, 13.274], [3.42, 3.488, 12.041], [6.689, 0.579, 15.156], [5.604, 9.53, 11.112], [7.148, 9.56, 9.673], [10.275, 4.086, 17.626]]}, "structure_after_r2SCAN": {"cell_angstrom": [10.5, 10.5, 29.0], "elements": "O Si O O O O Si O O O Si O O O Si O O Si O Si O Si O O O Si O Si Si O Si Si O O O O Si O O O O O Si O O O O O Si Si Si Si O O O O O O O O Si O O Si Si Si O O Si O Si O O Hf O Hf Hf Hf Hf O Hf O Hf Hf O O Hf O Hf O Hf O Hf O O Hf O O O Hf O Hf O O O O O O O O O O Hf O O O O O O O O O O O Hf Hf Hf O Hf O O Hf O O O O Hf O Hf O Hf O O O Ga O O Sn O Ga O O Sn O O O O O O Sn O Sn Ga O Ga O", "tags": "0101000010011010010001010111010000100011110111101101010110111110100100111122112212211212121122221111122122211221212221111222122111121211122221211111111111111111111111", "positions_angstrom": [[2.121, 7.28, 5.29], [7.02, 2.064, 12.429], [10.264, 1.556, 8.025], [2.427, 1.81, 12.156], [2.691, 8.242, 7.779], [8.355, 8.876, 6.844], [4.831, 10.38, 6.173], [0.05, 10.174, 6.064], [6.606, 0.811, 9.59], [6.27, 8.581, 8.412], [0.687, 0.964, 6.801], [1.925, 4.667, 11.719], [1.481, 2.166, 9.812], [10.127, 7.461, 5.661], [1.936, 8.411, 11.142], [0.096, 8.623, 8.076], [5.405, 4.219, 6.44], [5.854, 5.387, 10.158], [1.073, 3.748, 7.629], [0.381, 2.865, 8.784], [3.674, 9.359, 5.595], [9.159, 10.464, 11.804], [3.021, 3.514, 5.766], [7.919, 3.174, 11.731], [0.8, 4.905, 5.306], [4.51, 8.809, 14.444], [7.433, 5.002, 10.055], [2.948, 2.693, 16.319], [0.868, 6.426, 5.873], [6.042, 3.913, 17.743], [1.425, 3.586, 6.054], [3.498, 0.993, 8.396], [4.831, 1.484, 5.699], [4.603, 10.494, 7.766], [9.696, 3.604, 9.624], [6.742, 6.724, 6.682], [9.913, 8.779, 6.614], [4.023, 2.496, 7.998], [3.849, 0.824, 9.991], [1.324, 7.468, 9.965], [7.791, 0.655, 12.38], [6.862, 1.561, 16.612], [6.857, 8.356, 6.926], [5.784, 6.842, 10.909], [3.519, 8.228, 10.947], [5.506, 1.74, 11.802], [4.927, 4.254, 10.846], [1.055, 6.288, 7.492], [4.988, 8.092, 11.531], [8.699, 4.263, 10.757], [1.317, 7.613, 8.382], [3.444, 4.886, 14.713], [0.813, 2.128, 5.651], [1.402, 7.695, 12.482], [2.126, 0.716, 7.544], [6.768, 2.28, 14.042], [1.968, 1.508, 16.706], [6.137, 9.443, 5.93], [0.441, 9.607, 15.463], [8.741, 9.505, 10.575], [5.364, 0.635, 10.58], [10.257, 1.128, 11.458], [5.006, 7.974, 13.121], [5.452, 5.758, 7.053], [9.755, 10.346, 14.632], [3.242, 7.932, 6.261], [4.287, 6.706, 6.446], [9.541, 5.273, 11.667], [4.372, 2.923, 6.455], [5.309, 5.519, 8.659], [1.357, 1.133, 11.116], [1.621, 10.01, 10.957], [6.685, 9.186, 17.473], [9.359, 6.0, 15.61], [2.724, 3.186, 21.349], [4.474, 4.6, 21.835], [6.104, 3.396, 15.783], [9.852, 2.859, 19.087], [4.473, 9.848, 21.848], [6.228, 5.712, 21.555], [6.141, 8.324, 19.3], [9.722, 3.183, 21.353], [0.973, 4.598, 21.835], [4.533, 5.453, 18.041], [4.634, 5.053, 15.867], [2.723, 0.46, 21.552], [9.66, 8.168, 19.318], [4.472, 8.474, 23.32], [0.993, 0.012, 17.726], [7.97, 3.225, 23.308], [2.796, 8.182, 19.212], [6.362, 6.513, 17.735], [9.724, 1.932, 22.937], [2.723, 8.434, 21.365], [4.47, 3.228, 23.306], [0.975, 9.846, 21.848], [9.371, 6.374, 17.788], [7.89, 7.17, 19.759], [4.442, 2.297, 15.922], [0.982, 5.659, 18.002], [2.969, 3.735, 17.667], [7.976, 4.598, 21.838], [0.973, 6.032, 23.366], [7.929, 9.689, 19.685], [4.474, 0.789, 23.365], [6.221, 3.188, 21.351], [6.221, 8.436, 21.365], [0.954, 4.256, 19.662], [8.071, 4.268, 19.616], [0.974, 0.788, 23.367], [0.976, 3.227, 23.306], [9.692, 9.457, 17.782], [2.724, 7.179, 22.944], [7.942, 1.774, 19.157], [7.979, 6.032, 23.369], [9.723, 0.455, 21.557], [6.226, 0.461, 21.555], [2.801, 6.422, 17.878], [10.288, 4.456, 14.445], [9.687, 1.543, 17.306], [0.953, 9.574, 19.694], [9.725, 5.71, 21.551], [9.722, 8.432, 21.364], [4.474, 6.034, 23.364], [6.156, 2.734, 19.335], [7.972, 9.846, 21.85], [6.224, 1.936, 22.936], [8.11, 4.132, 15.837], [2.789, 2.686, 19.389], [4.483, 1.709, 19.233], [2.519, 6.116, 14.248], [2.724, 1.937, 22.934], [4.479, 9.46, 19.744], [2.722, 5.713, 21.55], [10.017, 1.45, 14.452], [4.834, 7.888, 15.728], [8.064, 0.212, 17.774], [7.974, 0.787, 23.37], [9.725, 7.179, 22.944], [0.974, 8.474, 23.32], [6.226, 7.181, 22.946], [4.454, 4.279, 19.736], [7.969, 8.472, 23.322], [4.584, 7.0, 19.399], [7.838, 5.746, 18.594], [0.879, 7.069, 19.409], [8.316, 10.217, 15.437], [9.787, 2.932, 15.682], [2.362, 3.739, 15.221], [6.523, 7.759, 16.266], [2.933, 9.11, 14.396], [10.218, 6.946, 14.025], [0.614, 5.606, 12.804], [2.453, 9.239, 17.604], [4.332, 4.136, 13.567], [0.737, 6.757, 16.28], [1.027, 1.661, 19.201], [5.357, 10.18, 14.419], [7.83, 7.103, 15.301], [1.422, 7.914, 14.684], [9.705, 9.694, 13.139], [3.471, 3.489, 11.904], [6.726, 0.589, 15.011], [5.684, 9.543, 11.059], [7.215, 9.564, 9.607], [10.383, 3.963, 17.358]]}, "run_times": ["melt and quench of 2 cells with the learned potential PET-MAD, 64 runs (166 atoms): 2,485 to 5,979 s each on 4 vCPUs (AMD EPYC, Intel Xeon).", "r²SCAN relaxation, 128 runs (166 atoms): 150 to 1,558 s each on 16 vCPUs (AMD EPYC, Intel Xeon).", "HSE06 single point, 4 runs (166 atoms): 434 to 637 s each on 16 vCPUs (AMD EPYC)."]}